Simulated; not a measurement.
{"formula": "GdBi2AuO6", "space_group": "P2/m", "property": "band gap", "method": {"name": "HSE06, without phonons or spin–orbit coupling, but for the values that name the coupling", "program": "dft", "known_error": "In our tests on 150 semiconductors to which it gave 1 to 4 eV, HSE06 missed the measured gap by 0.3 eV on average, and was up to about 1 eV too narrow in ionic ones."}, "notes": ["Whether the gap is direct is judged in the zone of the magnetic cell, which is twice as large as the crystal's primitive cell and folds its bands.", "That is with the moments along c, and is only an estimate, since a magnet's band edges may be other states in the two methods.", "The remaining notes are on the crystal's structure and ground state.", "r²SCAN can choose the wrong magnetic order, or give one to a crystal that really has none."], "values": {"band_gap_eV": 2.16, "gap_type": "indirect", "least_direct_gap_eV": 2.5, "band_gap_with_spin_orbit_eV": 2.16}, "structure": {"cell": {"a": 3.929, "b": 5.606, "c": 6.921, "beta": 98.76}, "sites": [["Gd", "1a", 0, 0, 0], ["Bi", "2n", 0.4028, 0.5, 0.7413], ["Au", "1c", 0, 0, 0.5], ["O", "2j", 0.5, 0.2613, 0], ["O", "4o", 0.0638, 0.2399, 0.2942]], "relaxed_in": "r²SCAN", "starting_structure": "a calculated one, made by putting other elements into a structure from the Materials Project or the Crystallography Open Database and relaxing it with the learned potential PET-OMat"}, "ground_state": {"method": "r²SCAN", "program": "dft", "energy_above_hull_meV_per_atom": 0, "band_gap_eV": 1.27, "band_gap_with_spin_orbit_eV": 1.27, "magnetic_order": "antiferromagnetic"}, "notes_on_the_results": {"notes": ["Spin–orbit coupling doesn't change the gap in r²SCAN on this structure, and so is taken not to change HSE06's."]}, "run_times": {"this_property": ["HSE06 single point with band energies (20 atoms, 3×3×3 k-mesh, bands at 4 k-points, spin-polarised): 72 s on 16 vCPUs (Intel Xeon)."]}}